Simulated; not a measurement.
{"material": "Hf0.5Zr0.5O2 with Sc on 6.25% of the cation sites and Cl on 3.12% of the anion sites, stress-free", "wanted": "its permittivity, stiffness and piezoelectric constants", "series": ["Hf0.5Zr0.5O2 with 2 Sc on cation sites and 2 X on anion sites, in a cell of 32 formula units, stress-free: the element X changes", "Hf0.5Zr0.5O2 with 2 X on cation sites and 2 Cl on anion sites, in a cell of 32 formula units, stress-free: the element X changes", "Hf0.5Zr0.5O2 with n Sc on cation sites and n Cl on anion sites, in a cell of 32 formula units, stress-free: the number n changes", "Fluorite oxides with 2 Sc on cation sites and 2 Cl on anion sites, in a cell of 32 formula units, stress-free: the host changes"], "method": "Plane-wave PAW DFT in our DFT code, at 0 K, in a neutral periodic cell of 32 formula units, Hf15Zr15Sc2O62Cl2, with a smooth cutoff centred at 570 eV (510 in HSE06). Structures were searched with the learned potential PET-MAD, and relaxed on the forces of r²SCAN+rVV10. The cations are in one fixed quasi-random arrangement. Vacancies and guest anions are on the lowest sites that a search of each stress-free phase found. The search for the tetragonal phase leans against forms in which Hf and Zr lose their eighth bond, so such a form can lie lower. The cell's edges are relaxed and its angles held, but for the monoclinic one. Values in r²SCAN, PBEsol, LDA and HSE06 are each relaxed again in that functional, on its own lattice. Gaps are between the last filled and the first empty level on four k-points that include Γ, after a search for lower electronic states. Optical permittivities and Born charges are by perturbation theory, on k-points that our DFT code refines. The ions' harmonic response, the stiffness and the Berry phases are by finite differences on the k-point (¼, ¼, ¼), and in HSE06 on those four points.", "definitions": "Permittivities are relative and at fixed strain, stiffnesses are at fixed field, and piezoelectric constants are the proper ones. All are those of one domain, with no part from moving walls, hopping defects or a change of phase. Axes 1, 2 and 3 are x, y and z, which lie along or near each cell's a, b and c. In the polar phase a is the long axis, and c points along the polarisation as counted from the fluorite structure. The tetragonal phase has a cell like the fluorite's, and its fourfold axis is that of its largest shift, which is usually a. d33f is along c, with the plane across it clamped. A mean is a third of the trace. The effective polar frequency is that at which one vibration with all the Born charges' strength would give the ions' part of the permittivity. The shifts are means along axis 3, for a field or a strain along it, and linearity is tested only there. Coordinations are Hoppe's effective ones.", "known_errors": ["Mean errors of r²SCAN+rVV10 against measurements at room temperature, with marks that were set beforehand: monoclinic and polar fluorites' static permittivity, 17% on 4 values (mark 25%); bulk yttria-stabilised zirconia's static permittivity, 21% on 4 values (mark 20%) and 44% on 1 change with doping, which misses; doped tetragonal and cubic films' static permittivity, 41% on 6 values (mark 25%), which misses; yttria-stabilised zirconia's optical permittivity, 9% on 1 value (mark 10%).", "For HfO2 and its alloys alone, the sizes were off by these amounts: static permittivity −31 to +145% (8 values).", "For ZrO2 and its alloys alone, the sizes were off by these amounts: static permittivity −11 to +27% (6 values); optical permittivity +9% (1 value).", "Laboratories differ by up to about half on these permittivities. Stiffnesses, piezoelectric constants, strained films and uncompensated vacancies weren't checked against measurements.", "Against denser k-meshes, in one or two doped cells, the semilocal permittivities, stiffnesses and e33 moved by 0.2% at most, and the shears' e by under 2%, but the one k-point splits tetragonal HfO2's two equal principal values by up to 6%.", "In 16 polar cells VASP, along our DFT code's patterns of shifts, differed on average by 2.9% in the ions' part of ε33, 3.7% in e33 and 0.6% in C33.", "In 3 doped hafnias, the standard deviation between two or three quasi-random arrangements was 0 to 2% in the monoclinic phase's mean static permittivity, 1 to 5% in the polar one's, 18 to 39% in the tetragonal one's and 7 to 43% in e33.", "In 5 doped zirconias, the standard deviation between two or three quasi-random arrangements was 0 to 1% in the monoclinic phase's mean static permittivity, 1 to 10% in the polar one's, 2 to 7% in the tetragonal one's and 3 to 32% in e33."], "doubts": ["Some of these results are doubtful; see the notes after them."], "phases": {"polar orthorhombic (Pca2₁)": {"mean_static_permittivity": {"r²SCAN+rVV10": 23.5, "r²SCAN": 24.5, "PBEsol": 24.9, "LDA": 23.2, "HSE06": 23.8}, "static_permittivity_11_22_33": {"r²SCAN+rVV10": [20.7, 24.6, 25.3], "r²SCAN": [21.3, 25.7, 26.5], "PBEsol": [22.0, 26.6, 26.1], "LDA": [20.6, 24.8, 24.1], "HSE06": [20.5, 24.9, 25.9]}, "mean_optical_permittivity": {"r²SCAN+rVV10": 4.93, "r²SCAN": 4.91, "PBEsol": 5.37, "LDA": 5.38, "HSE06": 4.57}, "e33_C_per_m2": {"r²SCAN+rVV10": -1.69, "r²SCAN": -1.64, "PBEsol": -1.61, "LDA": -1.73, "HSE06": -1.78}, "e31_C_per_m2": {"r²SCAN+rVV10": -1.72, "r²SCAN": -2.1, "PBEsol": -1.67, "LDA": -1.3, "HSE06": -2.27}, "e32_C_per_m2": {"r²SCAN+rVV10": -1.72, "r²SCAN": -1.79, "PBEsol": -1.66, "LDA": -1.55, "HSE06": -1.8}, "e15_C_per_m2": {"r²SCAN+rVV10": -0.3, "r²SCAN": -0.37, "PBEsol": -0.29, "LDA": -0.21, "HSE06": -0.43}, "e24_C_per_m2": {"r²SCAN+rVV10": 0.6, "r²SCAN": 0.6, "PBEsol": 0.65, "LDA": 0.65, "HSE06": 0.51}, "d33_pm_per_V": {"r²SCAN+rVV10": -3.1, "r²SCAN": -2.7, "PBEsol": -3.0, "LDA": -3.6, "HSE06": -3.1}, "d31_pm_per_V": {"r²SCAN+rVV10": -2.8, "r²SCAN": -4.5, "PBEsol": -2.8, "LDA": -1.2, "HSE06": -5.3}, "d32_pm_per_V": {"r²SCAN+rVV10": -2.6, "r²SCAN": -2.4, "PBEsol": -2.6, "LDA": -2.4, "HSE06": -2.1}, "d15_pm_per_V": {"r²SCAN+rVV10": -3.4, "r²SCAN": -4.6, "PBEsol": -3.6, "LDA": -2.3, "HSE06": -5.6}, "d24_pm_per_V": {"r²SCAN+rVV10": 7.0, "r²SCAN": 7.1, "PBEsol": 8.1, "LDA": 7.7, "HSE06": 5.9}, "d33f_pm_per_V": {"r²SCAN+rVV10": -4.72, "r²SCAN": -4.57, "PBEsol": -4.68, "LDA": -4.85, "HSE06": -4.89}, "C11_C22_C33_GPa": {"r²SCAN+rVV10": [374, 377, 359], "r²SCAN": [345, 374, 360], "PBEsol": [359, 361, 346], "LDA": [399, 380, 358], "HSE06": [334, 383, 366]}, "C23_C13_C12_GPa": {"r²SCAN+rVV10": [119, 101, 145], "r²SCAN": [116, 90, 131], "PBEsol": [117, 101, 141], "LDA": [127, 119, 162], "HSE06": [115, 83, 126]}, "C44_C55_C66_GPa": {"r²SCAN+rVV10": [86, 88, 124], "r²SCAN": [84, 81, 118], "PBEsol": [80, 82, 117], "LDA": [85, 92, 128], "HSE06": [87, 78, 116]}, "Hill_bulk_and_shear_moduli_GPa": {"r²SCAN+rVV10": [204, 107], "r²SCAN": [194, 104], "PBEsol": [198, 101], "LDA": [216, 108], "HSE06": [191, 104]}, "gap_eV": {"r²SCAN+rVV10": 4.38, "r²SCAN": 4.38, "PBEsol": 3.85, "LDA": 3.87, "HSE06": 5.54}, "lattice_constants_A": {"r²SCAN+rVV10": [5.277, 5.065, 5.087], "r²SCAN": [5.294, 5.077, 5.105], "PBEsol": [5.268, 5.059, 5.08], "LDA": [5.222, 5.02, 5.034], "HSE06": [5.285, 5.073, 5.1]}, "what_explains_them_in_r²SCAN+rVV10": {"volume_per_cation_site_A3": 33.99, "density_g_per_cm3": 7.936, "by_element": {"Sc": {"coordination": 5.9, "bond_A": 2.137, "bader_charge_e": 2.08, "mean_born_charge_e": 3.92, "shift_against_O_pm_per_MV_per_cm": 1.32, "shift_against_O_pm_per_percent_of_strain": -2.01}, "Hf": {"coordination": 6.7, "bond_A": 2.138, "bader_charge_e": 2.73, "mean_born_charge_e": 5.25, "shift_against_O_pm_per_MV_per_cm": 0.8, "shift_against_O_pm_per_percent_of_strain": -1.11}, "Zr": {"coordination": 6.6, "bond_A": 2.149, "bader_charge_e": 2.68, "mean_born_charge_e": 5.31, "shift_against_O_pm_per_MV_per_cm": 0.81, "shift_against_O_pm_per_percent_of_strain": -1.11}, "O": {"coordination": 3.4, "bond_A": 2.14, "bader_charge_e": -1.35, "mean_born_charge_e": -2.64}, "Cl": {"coordination": 3.1, "bond_A": 2.459, "bader_charge_e": -0.7, "mean_born_charge_e": -1.16, "shift_against_O_pm_per_MV_per_cm": -0.67, "shift_against_O_pm_per_percent_of_strain": 1.8}}, "largest_shear_stress_that_the_held_shape_leaves_GPa": 2.0, "anions'_mean_polar_shift_A": 0.299, "vacancies'_and_guest_anions'_sites": [{"what": "Cl", "bonded_sites": ["Sc", "Zr", "Zr"], "nearest_dopant_A": 2.1}, {"what": "Cl", "bonded_sites": ["Hf", "Sc", "Zr"], "nearest_dopant_A": 2.0}], "effective_polar_frequency_per_cm": 300, "ions'_part_of_the_permittivity_33": {"linear": 20.4, "between fields of ±1 MV/cm": 20.4}, "with_the_ions_clamped": {"e33_C_per_m2": 0.59, "C33_GPa": 417}, "ions'_part_of_e33_C_per_m2": {"linear": -2.27, "between strains of ±0.5%": -2.28}}}, "tetragonal (P4₂/nmc)": {"mean_static_permittivity": {"r²SCAN+rVV10": 30.5, "r²SCAN": 32.5, "PBEsol": 31.9, "LDA": 30.6, "HSE06": 30.6}, "static_permittivity's_principal_values": {"r²SCAN+rVV10": [20.7, 33.5, 37.3], "r²SCAN": [20.1, 37.0, 40.3], "PBEsol": [22.2, 35.4, 38.1], "LDA": [21.4, 33.2, 37.1], "HSE06": [19.6, 34.6, 37.7]}, "mean_optical_permittivity": {"r²SCAN+rVV10": 4.89, "r²SCAN": 4.84, "PBEsol": 5.32, "LDA": 5.35, "HSE06": 4.52}, "Hill_bulk_and_shear_moduli_GPa": {"r²SCAN+rVV10": [187, 72]}, "gap_eV": {"r²SCAN+rVV10": 4.18, "r²SCAN": 4.27, "PBEsol": 3.68, "LDA": 3.64, "HSE06": 5.45}, "lattice_constants_A": {"r²SCAN+rVV10": [5.227, 5.111, 5.127], "r²SCAN": [5.268, 5.123, 5.137], "PBEsol": [5.214, 5.104, 5.122], "LDA": [5.155, 5.063, 5.081], "HSE06": [5.263, 5.117, 5.131]}, "share_of_Hf_and_Zr_with_eight_bonds_of_those_that_vacancies_allow": {"r²SCAN+rVV10": 0.4, "r²SCAN": 0.33, "PBEsol": 0.4, "LDA": 0.43, "HSE06": 0.33}, "what_explains_them_in_r²SCAN+rVV10": {"volume_per_cation_site_A3": 34.25, "density_g_per_cm3": 7.877, "by_element": {"Sc": {"coordination": 6.2, "bond_A": 2.153, "bader_charge_e": 2.09, "mean_born_charge_e": 3.83, "shift_against_O_pm_per_MV_per_cm": 0.48}, "Hf": {"coordination": 6.4, "bond_A": 2.133, "bader_charge_e": 2.72, "mean_born_charge_e": 5.24, "shift_against_O_pm_per_MV_per_cm": 1.14}, "Zr": {"coordination": 6.6, "bond_A": 2.146, "bader_charge_e": 2.69, "mean_born_charge_e": 5.33, "shift_against_O_pm_per_MV_per_cm": 1.29}, "O": {"coordination": 3.4, "bond_A": 2.14, "bader_charge_e": -1.35, "mean_born_charge_e": -2.64}, "Cl": {"coordination": 3.4, "bond_A": 2.545, "bader_charge_e": -0.7, "mean_born_charge_e": -1.22, "shift_against_O_pm_per_MV_per_cm": -0.83}}, "largest_shear_stress_that_the_held_shape_leaves_GPa": 1.1, "anions'_mean_tetragonal_shift_along_a_b_c_A": [0.29, 0.01, 0.01], "vacancies'_and_guest_anions'_sites": [{"what": "Cl", "bonded_sites": ["Hf", "Hf", "Sc", "Zr"], "nearest_dopant_A": 2.1}, {"what": "Cl", "bonded_sites": ["Hf", "Hf", "Hf", "Sc"], "nearest_dopant_A": 2.1}], "effective_polar_frequency_per_cm": 253, "ions'_part_of_the_permittivity_33": {"linear": 28.7, "between fields of ±1 MV/cm": 28.9}}}, "monoclinic (P2₁/c)": {"mean_static_permittivity": {"r²SCAN+rVV10": 19.1, "r²SCAN": 19.6, "PBEsol": 20.1, "LDA": 19.0, "HSE06": 18.7}, "static_permittivity's_principal_values": {"r²SCAN+rVV10": [16.0, 20.1, 21.2], "r²SCAN": [16.4, 20.6, 21.7], "PBEsol": [16.7, 21.1, 22.5], "LDA": [15.8, 19.8, 21.3], "HSE06": [15.9, 19.6, 20.7]}, "mean_optical_permittivity": {"r²SCAN+rVV10": 4.81, "r²SCAN": 4.77, "PBEsol": 5.21, "LDA": 5.23, "HSE06": 4.45}, "Hill_bulk_and_shear_moduli_GPa": {"r²SCAN+rVV10": [176, 98]}, "gap_eV": {"r²SCAN+rVV10": 4.32, "r²SCAN": 4.27, "PBEsol": 3.73, "LDA": 3.75, "HSE06": 5.37}, "lattice_constants_A": {"r²SCAN+rVV10": [5.243, 5.121, 5.251], "r²SCAN": [5.277, 5.145, 5.253], "PBEsol": [5.251, 5.123, 5.238], "LDA": [5.194, 5.077, 5.203], "HSE06": [5.281, 5.151, 5.236]}, "what_explains_them_in_r²SCAN+rVV10": {"angles_deg": [90.0, 90.0, 98.9], "volume_per_cation_site_A3": 34.82, "density_g_per_cm3": 7.748, "by_element": {"Sc": {"coordination": 6.0, "bond_A": 2.141, "bader_charge_e": 2.08, "mean_born_charge_e": 3.85, "shift_against_O_pm_per_MV_per_cm": 0.5}, "Hf": {"coordination": 6.7, "bond_A": 2.132, "bader_charge_e": 2.72, "mean_born_charge_e": 5.18, "shift_against_O_pm_per_MV_per_cm": 0.54}, "Zr": {"coordination": 6.6, "bond_A": 2.146, "bader_charge_e": 2.68, "mean_born_charge_e": 5.26, "shift_against_O_pm_per_MV_per_cm": 0.57}, "O": {"coordination": 3.4, "bond_A": 2.137, "bader_charge_e": -1.35, "mean_born_charge_e": -2.61}, "Cl": {"coordination": 3.3, "bond_A": 2.529, "bader_charge_e": -0.7, "mean_born_charge_e": -1.18, "shift_against_O_pm_per_MV_per_cm": 0.19}}, "vacancies'_and_guest_anions'_sites": [{"what": "Cl", "bonded_sites": ["Hf", "Sc", "Zr"], "nearest_dopant_A": 2.0}, {"what": "Cl", "bonded_sites": ["Hf", "Sc", "Zr"], "nearest_dopant_A": 2.1}], "effective_polar_frequency_per_cm": 337, "ions'_part_of_the_permittivity_33": {"linear": 15.2, "between fields of ±1 MV/cm": 15.2}}}}, "changes": {"from": "Hf0.5Zr0.5O2, stress-free", "the polar phase's mean static permittivity": {"r²SCAN+rVV10": 0.6, "r²SCAN": 0.9, "PBEsol": 0.7, "LDA": 0.5, "HSE06": 1.1, "methods_agree_on_the_sign": "yes"}, "the polar phase's e33, in C/m²": {"r²SCAN+rVV10": -0.17, "r²SCAN": -0.27, "PBEsol": -0.17, "LDA": -0.12, "HSE06": -0.43, "methods_agree_on_the_sign": "yes"}, "the polar phase's d33 with its plane clamped, in pm/V": {"r²SCAN+rVV10": -0.84, "r²SCAN": -1.09, "PBEsol": -0.86, "LDA": -0.69, "HSE06": -1.57, "methods_agree_on_the_sign": "yes"}, "the tetragonal phase's mean static permittivity": {"r²SCAN+rVV10": -29.7, "r²SCAN": -44.8, "PBEsol": -31.5, "LDA": -15.6, "HSE06": -32.3, "methods_agree_on_the_sign": "yes"}, "the monoclinic phase's mean static permittivity": {"r²SCAN+rVV10": 0.6, "r²SCAN": 0.8, "PBEsol": 0.7, "LDA": 0.5, "HSE06": 0.6, "methods_agree_on_the_sign": "yes"}}, "r²SCAN+rVV10_structure_of_the_polar_phase": {"cell_A": [[10.555, 0.0, 0.0], [0.0, 10.129, 0.0], [0.0, 0.0, 10.175]], "fractional_positions": {"Sc": "0.0085 0.9833 0.9913; 0.7831 0.4599 0.7267", "Hf": "0.9836 0.9865 0.5073; 0.0186 0.7583 0.2511; 0.9855 0.4892 0.4940; 0.0195 0.2541 0.7486; 0.7304 0.7515 0.5106; 0.7331 0.2534 0.4935; 0.4999 0.7722 0.7486; 0.5132 0.7583 0.2524; 0.4790 0.5000 0.9996; 0.4852 0.4908 0.4981; 0.5151 0.2595 0.7452; 0.2656 0.9902 0.2492; 0.2360 0.7586 0.9997; 0.2307 0.7564 0.4985; 0.2324 0.2616 0.0007", "Zr": "0.0152 0.7530 0.7529; 0.9847 0.4935 0.9957; 0.0142 0.2536 0.2452; 0.7684 0.9922 0.7562; 0.7650 0.9795 0.2782; 0.7408 0.7736 0.0228; 0.7672 0.4952 0.2516; 0.7207 0.2929 0.9886; 0.4836 0.9976 0.0026; 0.4824 0.9931 0.5008; 0.5130 0.2594 0.2474; 0.2624 0.9942 0.7486; 0.2656 0.4907 0.7477; 0.2645 0.4899 0.2504; 0.2328 0.2572 0.4972", "O": "0.8739 0.8529 0.8861; 0.8788 0.8501 0.6328; 0.8699 0.8452 0.3895; 0.8823 0.8564 0.1421; 0.9422 0.5793 0.8118; 0.8179 0.5793 0.5542; 0.9387 0.5868 0.3134; 0.8164 0.5940 0.0675; 0.8725 0.3460 0.8695; 0.8904 0.3410 0.6134; 0.8645 0.3538 0.3698; 0.8776 0.3585 0.1199; 0.9401 0.0818 0.8020; 0.8108 0.0804 0.5603; 0.9325 0.0863 0.3244; 0.6169 0.8947 0.8841; 0.6270 0.8956 0.6330; 0.6160 0.8879 0.3863; 0.6302 0.9016 0.1410; 0.5602 0.6613 0.5671; 0.6847 0.6641 0.3192; 0.5666 0.6674 0.0695; 0.6101 0.4025 0.8684; 0.6348 0.3883 0.6178; 0.6156 0.3923 0.3716; 0.6252 0.4099 0.1235; 0.6832 0.1679 0.8100; 0.5633 0.1607 0.5647; 0.6810 0.1567 0.3176; 0.5639 0.1722 0.0627; 0.3660 0.8606 0.8752; 0.3764 0.8558 0.6223; 0.3646 0.8545 0.3736; 0.3847 0.8564 0.1243; 0.4336 0.5984 0.8212; 0.3165 0.5896 0.5664; 0.4349 0.5883 0.3180; 0.3165 0.5920 0.0709; 0.3667 0.3583 0.8736; 0.3853 0.3570 0.6224; 0.3660 0.3556 0.3734; 0.3803 0.3580 0.1226; 0.4345 0.0901 0.8154; 0.3155 0.0900 0.5681; 0.4338 0.0882 0.3164; 0.3157 0.0917 0.0700; 0.1252 0.8886 0.8713; 0.1309 0.8906 0.6239; 0.1154 0.8948 0.3752; 0.1391 0.8894 0.1259; 0.1869 0.6576 0.8214; 0.0667 0.6567 0.5668; 0.1846 0.6596 0.3199; 0.0666 0.6625 0.0673; 0.1189 0.3913 0.8742; 0.1339 0.3916 0.6229; 0.1151 0.3908 0.3719; 0.1319 0.3955 0.1234; 0.1847 0.1597 0.8224; 0.0698 0.1543 0.5696; 0.1832 0.1585 0.3168; 0.0679 0.1601 0.0686", "Cl": "0.8075 0.0825 0.0520; 0.7010 0.6637 0.8019"}}, "notes_on_the_results": {"doubts": ["In every method the tetragonal cell has distorted with the cell's own period, and only 33 to 43% of the Hf and Zr that could have eight bonds keep them. That can halve its permittivity."]}, "run_times": ["one phase's search with PET-MAD, and its r²SCAN+rVV10 relaxations in our DFT code, 6 runs (96 atoms): 733 to 4,336 s each on 8 vCPUs (Intel Xeon).", "r²SCAN+rVV10 relaxations and responses to fields and strains, for 3 phases, in our DFT code (96 atoms): 5,079 s on 16 vCPUs (AMD EPYC 9755).", "the phases relaxed again in r²SCAN, in our DFT code, with steps from PET-MAD (96 atoms): 253 s on 8 vCPUs (Intel Xeon).", "r²SCAN relaxations and responses to fields and strains, for 3 phases, in our DFT code (96 atoms): 3,117 s on 16 vCPUs (AMD EPYC 9755).", "the phases relaxed again in PBEsol, in our DFT code, with steps from PET-MAD (96 atoms): 186 s on 8 vCPUs (Intel Xeon).", "PBEsol relaxations and responses to fields and strains, for 3 phases, in our DFT code (96 atoms): 1,838 s on 16 vCPUs (AMD EPYC 9755).", "the phases relaxed again in LDA, in our DFT code, with steps from PET-MAD (96 atoms): 208 s on 8 vCPUs (Intel Xeon).", "LDA relaxations and responses to fields and strains, for 3 phases, in our DFT code (96 atoms): 1,592 s on 16 vCPUs (Intel Xeon 6975P-C).", "HSE06 relaxations and responses to fields and strains, for 3 phases, in our DFT code (96 atoms): 468 s on one H100."]}